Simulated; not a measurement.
{"formula": "CaCO3", "space_group": "R-3c", "property": "relaxed structure and ground state", "method": {"name": "r²SCAN+D4", "program": "dft", "in_general": "The crystal is relaxed with density functional theory in a plane-wave PAW code, using r²SCAN+D4, with spin. That is r²SCAN, a meta-GGA functional, with the D4 correction for dispersion forces. DFT starts from a learned potential's guess (PET-MAD or PET-OMat) where that lies near the starting structure, and from the starting structure too where the guess goes far. A few collinear magnetic orders are tried wherever a moment survives, and the relaxation keeps the starting symmetry unless such an order lowers it. All this is at 0 K, for perfectly ordered crystals, without zero-point energy, spin–orbit coupling or a Hubbard U. D4 adds an attraction between pairs of atoms, whose strength goes by their elements, their numbers of neighbours and their estimated charges, and a term for triples. For many elements the pairs' strength can change abruptly with the number of neighbours, which put steps of up to 40 meV per atom in the energies of their measured crystals as we scaled the cells. Such steps turned up with Be, Na, Mg, K, Ca, Cr, Mn, Fe, Co, Ni, Rb, Sr, Tc, Ru, Pd, In, Sn, Cs, Ba, Eu, Re, Os, Tl and Pb, though seldom with some of them. Smaller ones, of up to about 7 meV per atom, also turned up with some of the other elements, most often Mo and W."}, "notes": ["The dispersion term of r²SCAN+D4 can change abruptly with an atom's number of neighbours. As we scaled measured crystals' cells, this put steps of up to 25 meV per atom in the energies of some with Ca. We didn't check this crystal or its elements' references for such a step. One could make its cell and energy wrong."], "structure": {"cell": {"a": 4.994, "c": 16.882}, "sites": [["Ca", "6b", 0, 0, 0], ["C", "6a", 0, 0, 0.25], ["O", "18e", 0.2574, 0, 0.25]], "relaxed_in": "r²SCAN+D4", "starting_structure": "a measured one from the Crystallography Open Database", "before_relaxation": {"space_group": "R-3c", "cell": {"a": 4.988, "c": 17.061}, "sites": [["Ca", "6b", 0, 0, 0], ["C", "6a", 0, 0, 0.25], ["O", "18e", 0.2567, 0, 0.25]]}}, "values": {"volume_Å3_per_atom": 12.15, "density_g_per_cm3": 2.73, "formation_energy_eV_per_atom": -2.458, "band_gap_eV": 5.82, "least_direct_gap_eV": 5.91, "magnetic_order": "none"}, "measured": ["Measured at 297 K: a = 4.988 Å and c = 17.061 Å (Markgraf and Reeder, American Mineralogist 70, 590, 1985; COD 9000965). The relaxed volume is 0.8% smaller. In the measured cell, the relaxed fractional coordinates put every atom within 0.01 Å of its measured place."], "notes_on_the_results": {"notes": ["Relaxed CaCO₃: space group R-3c, 10 atoms in the primitive cell, 12.15 Å³ per atom, 2.73 g/cm³", "Neighbours: Ca has 6 O at 2.35 Å [CaO₆ octahedron]. C has 3 O at 1.29 Å. O has 1 C at 1.29 Å and 2 Ca at 2.35 Å.", "Formation energy: −2.458 eV per atom, from fcc Ca (space group Fm-3m), graphite (space group P6_3/mmc) and O₂ molecules.", "Magnetism: no moments survive from a start with parallel spins.", "Band gap (r²SCAN+D4): 5.82 eV, indirect, from the zone-boundary point k = (0, 0.5, 1) to a point near k = (0, 0, 1.2). The least direct gap is 5.91 eV, at the zone-boundary point k = (0, 0.5, 1). Here k is in the reciprocal axes of the conventional cell."]}, "run_times": {"this_calculation": ["r²SCAN+D4 single point, 2 runs (10 atoms): 5 s (320 k-points) and 8 s (108 k-points, spin-polarised) on 4 vCPUs (AMD EPYC).", "r²SCAN+D4 relaxation (10 atoms, 108 k-points, 4 steps): 9 s on 4 vCPUs (AMD EPYC).", "r²SCAN+D4 single point with band energies, 2 runs (10 atoms, 108 k-points): 3 s (bands at 12 k-points) and 5 s (bands at 68 k-points) on 4 vCPUs (AMD EPYC).", "Together these used 2.0 vCPU-minutes."]}}